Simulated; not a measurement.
{"formula": "BaSO4", "space_group": "Pnma", "property": "infrared spectrum", "method": {"name": "r²SCAN, from the harmonic vibrations at Γ and the Born charges", "program": "dft", "known_error": "In our tests of r²SCAN on 200 measured infrared and Raman lines of 41 crystals, half of the frequencies were within 1.6% and nine in ten within 7%, soft ones worst, but no intensity was compared with a measurement."}, "notes": ["By symmetry, the optical modes are 11Ag + 7B1g + 11B2g + 7B3g, seen in Raman spectra alone; 10B1u + 6B2u + 10B3u, seen in infrared spectra alone; and 7Au, seen in neither.", "The lines are at their harmonic, transverse frequencies. Stability away from Γ wasn't calculated. Intensities are areas, averaged over directions and for a mole of the formula as it's written. A relative one has the largest as 100, and is null where symmetry forbids the line. Brackets give the direction of the field that is absorbed. Only the main shares of the kinetic energy are given. A line with no motion named may still stretch bonds.", "The remaining notes are on the crystal's structure and ground state.", "The gap in r²SCAN is typically 20 to 30% too narrow, by our tests."], "caution": "Some of these results are doubtful; see the notes after them.", "values": {"infrared_active_lines": 26, "strongest_line_cm-1": 1055, "its_intensity_km_per_mol": 852, "total_intensity_km_per_mol": 3292, "highest_polar_longitudinal_frequency_cm-1": 1236, "lines": [{"frequency_cm-1": 49, "symmetry": "B3g", "relative_intensity": null, "raman_active": true, "kinetic_energy": "Ba 79%, O 20%"}, {"frequency_cm-1": 50, "symmetry": "Au", "relative_intensity": null, "raman_active": false, "kinetic_energy": "Ba 51%, O 41%"}, {"frequency_cm-1": 64, "symmetry": "B2u (∥ b)", "relative_intensity": 9, "raman_active": false, "kinetic_energy": "O 64%, Ba 25%"}, {"frequency_cm-1": 66, "symmetry": "B1g", "relative_intensity": null, "raman_active": true, "kinetic_energy": "Ba 86%"}, {"frequency_cm-1": 66, "symmetry": "Ag", "relative_intensity": null, "raman_active": true, "kinetic_energy": "O 48%, Ba 43%"}, {"frequency_cm-1": 73, "symmetry": "Ag", "relative_intensity": null, "raman_active": true, "kinetic_energy": "Ba 83%"}, {"frequency_cm-1": 82, "symmetry": "Au", "relative_intensity": null, "raman_active": false, "kinetic_energy": "O 44%, Ba 43%"}, {"frequency_cm-1": 84, "symmetry": "B3u (∥ a)", "relative_intensity": 3, "raman_active": false, "kinetic_energy": "O 57%, Ba 39%"}, {"frequency_cm-1": 88, "symmetry": "B2g", "relative_intensity": null, "raman_active": true, "kinetic_energy": "Ba 81%"}, {"frequency_cm-1": 95, "symmetry": "Ag", "relative_intensity": null, "raman_active": true, "kinetic_energy": "Ba 57%, O 41%"}, {"frequency_cm-1": 104, "symmetry": "B3u (∥ a)", "relative_intensity": 0, "raman_active": false, "kinetic_energy": "Ba 54%, O 32%"}, {"frequency_cm-1": 107, "symmetry": "B1u (∥ c)", "relative_intensity": 5, "raman_active": false, "kinetic_energy": "Ba 59%, O 34%"}, {"frequency_cm-1": 117, "symmetry": "B1u (∥ c)", "relative_intensity": 4, "raman_active": false, "kinetic_energy": "Ba 66%, O 26%"}, {"frequency_cm-1": 122, "symmetry": "B3g", "relative_intensity": null, "raman_active": true, "kinetic_energy": "O 74%, Ba 19%", "motion": "turns SO₄ groups"}, {"frequency_cm-1": 128, "symmetry": "B1g", "relative_intensity": null, "raman_active": true, "kinetic_energy": "O 94%", "motion": "turns SO₄ groups"}, {"frequency_cm-1": 132, "symmetry": "B2g", "relative_intensity": null, "raman_active": true, "kinetic_energy": "O 80%, S 18%"}, {"frequency_cm-1": 138, "symmetry": "B3u (∥ a)", "relative_intensity": 4, "raman_active": false, "kinetic_energy": "O 53%, Ba 24%, S 23%", "motion": "shifts SO₄ groups"}, {"frequency_cm-1": 143, "symmetry": "B2g", "relative_intensity": null, "raman_active": true, "kinetic_energy": "Ba 88%"}, {"frequency_cm-1": 145, "symmetry": "B3g", "relative_intensity": null, "raman_active": true, "kinetic_energy": "O 77%, S 23%", "motion": "shifts SO₄ groups"}, {"frequency_cm-1": 145, "symmetry": "B1g", "relative_intensity": null, "raman_active": true, "kinetic_energy": "O 66%, S 22%", "motion": "shifts SO₄ groups"}, {"frequency_cm-1": 151, "symmetry": "Ag", "relative_intensity": null, "raman_active": true, "kinetic_energy": "O 64%, S 32%", "motion": "shifts SO₄ groups"}, {"frequency_cm-1": 153, "symmetry": "Au", "relative_intensity": null, "raman_active": false, "kinetic_energy": "O 90%", "motion": "turns SO₄ groups"}, {"frequency_cm-1": 154, "symmetry": "B2g", "relative_intensity": null, "raman_active": true, "kinetic_energy": "O 50%, Ba 26%, S 24%", "motion": "shifts SO₄ groups"}, {"frequency_cm-1": 155, "symmetry": "B1u (∥ c)", "relative_intensity": 7, "raman_active": false, "kinetic_energy": "O 64%, S 22%", "motion": "shifts SO₄ groups"}, {"frequency_cm-1": 156, "symmetry": "B2u (∥ b)", "relative_intensity": 7, "raman_active": false, "kinetic_energy": "O 78%, Ba 15%", "motion": "turns SO₄ groups"}, {"frequency_cm-1": 171, "symmetry": "B3g", "relative_intensity": null, "raman_active": true, "kinetic_energy": "O 96%", "motion": "turns SO₄ groups"}, {"frequency_cm-1": 176, "symmetry": "B3u (∥ a)", "relative_intensity": 11, "raman_active": false, "kinetic_energy": "O 65%, Ba 23%"}, {"frequency_cm-1": 177, "symmetry": "Au", "relative_intensity": null, "raman_active": false, "kinetic_energy": "O 94%", "motion": "turns SO₄ groups"}, {"frequency_cm-1": 181, "symmetry": "B1g", "relative_intensity": null, "raman_active": true, "kinetic_energy": "O 96%", "motion": "turns SO₄ groups"}, {"frequency_cm-1": 186, "symmetry": "Ag", "relative_intensity": null, "raman_active": true, "kinetic_energy": "O 70%, S 17%"}, {"frequency_cm-1": 191, "symmetry": "B2g", "relative_intensity": null, "raman_active": true, "kinetic_energy": "O 80%, S 17%"}, {"frequency_cm-1": 193, "symmetry": "B2u (∥ b)", "relative_intensity": 0, "raman_active": false, "kinetic_energy": "O 99%", "motion": "turns SO₄ groups"}, {"frequency_cm-1": 207, "symmetry": "B1u (∥ c)", "relative_intensity": 1, "raman_active": false, "kinetic_energy": "O 79%, S 19%"}, {"frequency_cm-1": 441, "symmetry": "B2g", "relative_intensity": null, "raman_active": true, "kinetic_energy": "O 99%", "motion": "bends SO₄ groups"}, {"frequency_cm-1": 443, "symmetry": "Ag", "relative_intensity": null, "raman_active": true, "kinetic_energy": "O 100%", "motion": "bends SO₄ groups"}, {"frequency_cm-1": 444, "symmetry": "B1u (∥ c)", "relative_intensity": 0, "raman_active": false, "kinetic_energy": "O 100%", "motion": "bends SO₄ groups"}, {"frequency_cm-1": 452, "symmetry": "B3g", "relative_intensity": null, "raman_active": true, "kinetic_energy": "O 100%", "motion": "bends SO₄ groups"}, {"frequency_cm-1": 452, "symmetry": "B1g", "relative_intensity": null, "raman_active": true, "kinetic_energy": "O 100%", "motion": "bends SO₄ groups"}, {"frequency_cm-1": 459, "symmetry": "B2u (∥ b)", "relative_intensity": 0, "raman_active": false, "kinetic_energy": "O 100%", "motion": "bends SO₄ groups"}, {"frequency_cm-1": 462, "symmetry": "Au", "relative_intensity": null, "raman_active": false, "kinetic_energy": "O 100%", "motion": "bends SO₄ groups"}, {"frequency_cm-1": 463, "symmetry": "B3u (∥ a)", "relative_intensity": 0, "raman_active": false, "kinetic_energy": "O 100%", "motion": "bends SO₄ groups"}, {"frequency_cm-1": 595, "symmetry": "Au", "relative_intensity": null, "raman_active": false, "kinetic_energy": "O 76%, S 24%", "motion": "bends SO₄ groups"}, {"frequency_cm-1": 595, "symmetry": "B2u (∥ b)", "relative_intensity": 12, "raman_active": false, "kinetic_energy": "O 76%, S 24%", "motion": "bends SO₄ groups"}, {"frequency_cm-1": 600, "symmetry": "B1u (∥ c)", "relative_intensity": 11, "raman_active": false, "kinetic_energy": "O 77%, S 23%", "motion": "bends SO₄ groups"}, {"frequency_cm-1": 602, "symmetry": "B3u (∥ a)", "relative_intensity": 0, "raman_active": false, "kinetic_energy": "O 76%, S 24%", "motion": "bends SO₄ groups"}, {"frequency_cm-1": 608, "symmetry": "B3g", "relative_intensity": null, "raman_active": true, "kinetic_energy": "O 78%, S 22%", "motion": "bends SO₄ groups"}, {"frequency_cm-1": 608, "symmetry": "Ag", "relative_intensity": null, "raman_active": true, "kinetic_energy": "O 79%, S 21%", "motion": "bends SO₄ groups"}, {"frequency_cm-1": 609, "symmetry": "B1g", "relative_intensity": null, "raman_active": true, "kinetic_energy": "O 78%, S 22%", "motion": "bends SO₄ groups"}, {"frequency_cm-1": 614, "symmetry": "B2g", "relative_intensity": null, "raman_active": true, "kinetic_energy": "O 81%, S 19%", "motion": "bends SO₄ groups"}, {"frequency_cm-1": 622, "symmetry": "B3u (∥ a)", "relative_intensity": 14, "raman_active": false, "kinetic_energy": "O 77%, S 23%", "motion": "bends SO₄ groups"}, {"frequency_cm-1": 623, "symmetry": "Ag", "relative_intensity": null, "raman_active": true, "kinetic_energy": "O 77%, S 23%", "motion": "bends SO₄ groups"}, {"frequency_cm-1": 638, "symmetry": "B2g", "relative_intensity": null, "raman_active": true, "kinetic_energy": "O 81%, S 19%", "motion": "bends SO₄ groups"}, {"frequency_cm-1": 639, "symmetry": "B1u (∥ c)", "relative_intensity": 0, "raman_active": false, "kinetic_energy": "O 83%, S 17%", "motion": "bends SO₄ groups"}, {"frequency_cm-1": 978, "symmetry": "B3u (∥ a)", "relative_intensity": 0, "raman_active": false, "kinetic_energy": "O 99%", "motion": "stretches S–O symmetrically"}, {"frequency_cm-1": 979, "symmetry": "B1u (∥ c)", "relative_intensity": 2, "raman_active": false, "kinetic_energy": "O 98%", "motion": "stretches S–O symmetrically"}, {"frequency_cm-1": 981, "symmetry": "B2g", "relative_intensity": null, "raman_active": true, "kinetic_energy": "O 99%", "motion": "stretches S–O symmetrically"}, {"frequency_cm-1": 983, "symmetry": "Ag", "relative_intensity": null, "raman_active": true, "kinetic_energy": "O 99%", "motion": "stretches S–O symmetrically"}, {"frequency_cm-1": 1055, "symmetry": "B2u (∥ b)", "relative_intensity": 100, "raman_active": false, "kinetic_energy": "O 55%, S 45%", "motion": "stretches S–O antisymmetrically"}, {"frequency_cm-1": 1056, "symmetry": "Au", "relative_intensity": null, "raman_active": false, "kinetic_energy": "O 55%, S 45%", "motion": "stretches S–O antisymmetrically"}, {"frequency_cm-1": 1072, "symmetry": "B1g", "relative_intensity": null, "raman_active": true, "kinetic_energy": "O 55%, S 45%", "motion": "stretches S–O antisymmetrically"}, {"frequency_cm-1": 1077, "symmetry": "B3g", "relative_intensity": null, "raman_active": true, "kinetic_energy": "O 55%, S 45%", "motion": "stretches S–O antisymmetrically"}, {"frequency_cm-1": 1093, "symmetry": "B1u (∥ c)", "relative_intensity": 94, "raman_active": false, "kinetic_energy": "O 56%, S 44%", "motion": "stretches S–O antisymmetrically"}, {"frequency_cm-1": 1100, "symmetry": "Ag", "relative_intensity": null, "raman_active": true, "kinetic_energy": "O 55%, S 44%", "motion": "stretches S–O antisymmetrically"}, {"frequency_cm-1": 1110, "symmetry": "B3u (∥ a)", "relative_intensity": 0, "raman_active": false, "kinetic_energy": "O 57%, S 43%", "motion": "stretches S–O antisymmetrically"}, {"frequency_cm-1": 1136, "symmetry": "B2g", "relative_intensity": null, "raman_active": true, "kinetic_energy": "O 55%, S 45%", "motion": "stretches S–O antisymmetrically"}, {"frequency_cm-1": 1144, "symmetry": "Ag", "relative_intensity": null, "raman_active": true, "kinetic_energy": "O 56%, S 44%", "motion": "stretches S–O antisymmetrically"}, {"frequency_cm-1": 1160, "symmetry": "B3u (∥ a)", "relative_intensity": 98, "raman_active": false, "kinetic_energy": "O 56%, S 44%", "motion": "stretches S–O antisymmetrically"}, {"frequency_cm-1": 1166, "symmetry": "B2g", "relative_intensity": null, "raman_active": true, "kinetic_energy": "O 55%, S 45%", "motion": "stretches S–O antisymmetrically"}, {"frequency_cm-1": 1224, "symmetry": "B1u (∥ c)", "relative_intensity": 1, "raman_active": false, "kinetic_energy": "O 55%, S 45%", "motion": "stretches S–O antisymmetrically"}]}, "structure": {"cell": {"a": 8.905, "b": 5.454, "c": 7.177}, "sites": [["Ba", "4c", 0.1845, 0.25, 0.1578], ["S", "4c", 0.0635, 0.25, 0.6906], ["O", "4c", 0.1851, 0.25, 0.5502], ["O", "4c", 0.4135, 0.25, 0.8941], ["O", "8d", 0.0807, 0.0291, 0.8115]], "relaxed_in": "r²SCAN", "starting_structure": "a measured one from the Crystallography Open Database"}, "ground_state": {"method": "r²SCAN", "program": "dft", "energy_above_hull_meV_per_atom": 0, "magnetic_order": "none"}, "notes_on_the_results": {"notes": ["The second strongest line, at 1160 cm⁻¹, is 98% as strong as the strongest, so a small error could make them change places.", "The Born charges, as means over directions and each element's atoms, are 2.78 for Ba, 3.49 for S and −1.57 for O.", "The remaining notes are on the crystal's structure and ground state.", "Learned potentials relaxed some other structures of this formula and put them higher, and DFT didn't calculate them, so one may still be lower."]}, "run_times": {"this_property": ["r²SCAN DFPT Γ-point phonons, permittivity and Born charges with their ground state (24 atoms, 36 k-points, further k-points of its own for the field's response): 50 s on 16 vCPUs (AMD EPYC)."]}}